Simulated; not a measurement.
{"series": "Responses to fields and strains: Fluorite oxides with 2 Mg on cation sites and 4 Nb on cation sites, in a cell of 32 formula units, stress-free", "what_changes": "the host", "about": "These values are gathered from the members' own records, and the series may have further members that aren't given here. A pair of members is compared in the methods that have both. The methods disagree on it if two put it in opposite orders, each by more than any stated margin, and it's otherwise too close to tell if one is within that margin. Signs are counted likewise. A percentage is null where the mean size is within the margin. Agreement between methods doesn't show that they're right.", "quantities": [{"quantity": "the polar phase's mean static permittivity", "methods_and_checks": ["DFT, for one domain at 0 K, from structures that the learned potential PET-MAD proposed. Each functional has its own relaxations. Against measurements, the static permittivity of stress-free cells in r²SCAN+rVV10 had errors of −31 to +145% (8 values) in HfO2 and its alloys and −11 to +27% (6 values) in ZrO2 and its alloys."], "members": [{"member": "Hf0.5Zr0.5O2", "r²SCAN+rVV10": 24.9, "r²SCAN": 25.9, "PBEsol": 26.2, "LDA": 24.4, "HSE06": 25.2}, {"member": "HfO2", "r²SCAN+rVV10": 23.2, "r²SCAN": 24.1, "PBEsol": 24.5, "LDA": 23.0, "HSE06": 23.6}, {"member": "ZrO2", "r²SCAN+rVV10": 27.1, "r²SCAN": 28.3, "PBEsol": 28.3, "LDA": 26.3, "HSE06": 27.5}], "agreement": {"margin": 0.3, "all methods": {"on_each_member's_sign": {"agree": 3, "disagree": 0}, "on_each_pair's_order": {"agree": 3, "disagree": 0}}, "r²SCAN against r²SCAN+rVV10": {"on_each_member's_sign": {"agree": 3, "disagree": 0}, "on_each_pair's_order": {"agree": 3, "disagree": 0}, "mean_difference": 1.03, "mean_absolute_difference_as_percent_of_the_mean_size": 4.1, "mean_absolute_difference_in_changes_between_members_as_percent_of_their_mean_size": 7.7}, "PBEsol against r²SCAN+rVV10": {"on_each_member's_sign": {"agree": 3, "disagree": 0}, "on_each_pair's_order": {"agree": 3, "disagree": 0}, "mean_difference": 1.27, "mean_absolute_difference_as_percent_of_the_mean_size": 5.1, "mean_absolute_difference_in_changes_between_members_as_percent_of_their_mean_size": 2.6}, "LDA against r²SCAN+rVV10": {"on_each_member's_sign": {"agree": 3, "disagree": 0}, "on_each_pair's_order": {"agree": 3, "disagree": 0}, "mean_difference": -0.5, "mean_absolute_difference_as_percent_of_the_mean_size": 2.0, "mean_absolute_difference_in_changes_between_members_as_percent_of_their_mean_size": 15.4}, "HSE06 against r²SCAN+rVV10": {"on_each_member's_sign": {"agree": 3, "disagree": 0}, "on_each_pair's_order": {"agree": 3, "disagree": 0}, "mean_difference": 0.367, "mean_absolute_difference_as_percent_of_the_mean_size": 1.5, "mean_absolute_difference_in_changes_between_members_as_percent_of_their_mean_size": 2.6}}}, {"quantity": "the polar phase's e33, in C/m²", "methods_and_checks": ["DFT, for one domain at 0 K, from structures that the learned potential PET-MAD proposed. Each functional has its own relaxations. Signs are for an axis along the polarisation, as counted from the fluorite structure. This quantity wasn't checked against measurements in HfO2 or ZrO2."], "members": [{"member": "Hf0.5Zr0.5O2", "r²SCAN+rVV10": -1.57, "r²SCAN": -1.52, "PBEsol": -1.47, "LDA": -1.61, "HSE06": -1.55}, {"member": "HfO2", "r²SCAN+rVV10": -1.46, "r²SCAN": -1.43, "PBEsol": -1.39, "LDA": -1.5, "HSE06": -1.48}, {"member": "ZrO2", "r²SCAN+rVV10": -1.78, "r²SCAN": -1.7, "PBEsol": -1.63, "LDA": -1.82, "HSE06": -1.66}], "agreement": {"margin": 0.015, "all methods": {"on_each_member's_sign": {"agree": 3, "disagree": 0}, "on_each_pair's_order": {"agree": 3, "disagree": 0}}, "r²SCAN against r²SCAN+rVV10": {"on_each_member's_sign": {"agree": 3, "disagree": 0}, "on_each_pair's_order": {"agree": 3, "disagree": 0}, "mean_difference": 0.0533, "mean_absolute_difference_as_percent_of_the_mean_size": 3.3, "mean_absolute_difference_in_changes_between_members_as_percent_of_their_mean_size": 15.6}, "PBEsol against r²SCAN+rVV10": {"on_each_member's_sign": {"agree": 3, "disagree": 0}, "on_each_pair's_order": {"agree": 3, "disagree": 0}, "mean_difference": 0.107, "mean_absolute_difference_as_percent_of_the_mean_size": 6.7, "mean_absolute_difference_in_changes_between_members_as_percent_of_their_mean_size": 25.0}, "LDA against r²SCAN+rVV10": {"on_each_member's_sign": {"agree": 3, "disagree": 0}, "on_each_pair's_order": {"agree": 3, "disagree": 0}, "mean_difference": -0.04, "mean_absolute_difference_as_percent_of_the_mean_size": 2.5, "mean_absolute_difference_in_changes_between_members_as_percent_of_their_mean_size": 0.0}, "HSE06 against r²SCAN+rVV10": {"on_each_member's_sign": {"agree": 3, "disagree": 0}, "on_each_pair's_order": {"agree": 3, "disagree": 0}, "mean_difference": 0.04, "mean_absolute_difference_as_percent_of_the_mean_size": 3.3, "mean_absolute_difference_in_changes_between_members_as_percent_of_their_mean_size": 43.8}}}, {"quantity": "the polar phase's d33 with its plane clamped, in pm/V", "methods_and_checks": ["DFT, for one domain at 0 K, from structures that the learned potential PET-MAD proposed. Each functional has its own relaxations. Signs are for an axis along the polarisation, as counted from the fluorite structure. This quantity wasn't checked against measurements in HfO2 or ZrO2."], "members": [{"member": "Hf0.5Zr0.5O2", "r²SCAN+rVV10": -4.19, "r²SCAN": -4.03, "PBEsol": -4.07, "LDA": -4.3, "HSE06": -4.04}, {"member": "HfO2", "r²SCAN+rVV10": -3.76, "r²SCAN": -3.67, "PBEsol": -3.73, "LDA": -3.89, "HSE06": -3.79}, {"member": "ZrO2", "r²SCAN+rVV10": -4.91, "r²SCAN": -4.66, "PBEsol": -4.64, "LDA": -5.03, "HSE06": -4.41}], "agreement": {"margin": 0.05, "all methods": {"on_each_member's_sign": {"agree": 3, "disagree": 0}, "on_each_pair's_order": {"agree": 3, "disagree": 0}}, "r²SCAN against r²SCAN+rVV10": {"on_each_member's_sign": {"agree": 3, "disagree": 0}, "on_each_pair's_order": {"agree": 3, "disagree": 0}, "mean_difference": 0.167, "mean_absolute_difference_as_percent_of_the_mean_size": 3.9, "mean_absolute_difference_in_changes_between_members_as_percent_of_their_mean_size": 13.9}, "PBEsol against r²SCAN+rVV10": {"on_each_member's_sign": {"agree": 3, "disagree": 0}, "on_each_pair's_order": {"agree": 3, "disagree": 0}, "mean_difference": 0.14, "mean_absolute_difference_as_percent_of_the_mean_size": 3.3, "mean_absolute_difference_in_changes_between_members_as_percent_of_their_mean_size": 20.9}, "LDA against r²SCAN+rVV10": {"on_each_member's_sign": {"agree": 3, "disagree": 0}, "on_each_pair's_order": {"agree": 3, "disagree": 0}, "mean_difference": -0.12, "mean_absolute_difference_as_percent_of_the_mean_size": 2.8, "mean_absolute_difference_in_changes_between_members_as_percent_of_their_mean_size": 1.7}, "HSE06 against r²SCAN+rVV10": {"on_each_member's_sign": {"agree": 3, "disagree": 0}, "on_each_pair's_order": {"agree": 3, "disagree": 0}, "mean_difference": 0.207, "mean_absolute_difference_as_percent_of_the_mean_size": 5.3, "mean_absolute_difference_in_changes_between_members_as_percent_of_their_mean_size": 46.1}}}, {"quantity": "the tetragonal phase's mean static permittivity", "methods_and_checks": ["DFT, for one domain at 0 K, from structures that the learned potential PET-MAD proposed. Each functional has its own relaxations. Against measurements, the static permittivity of stress-free cells in r²SCAN+rVV10 had errors of −31 to +145% (8 values) in HfO2 and its alloys and −11 to +27% (6 values) in ZrO2 and its alloys."], "members": [{"member": "Hf0.5Zr0.5O2", "note": "In every method the tetragonal cell has distorted with the cell's own period, and only 31 to 65% of the Hf and Zr that could have eight bonds keep them. That can halve its permittivity.", "r²SCAN": 40.0, "LDA": 41.6, "HSE06": 32.1}, {"member": "HfO2", "note": "In every method the tetragonal cell has distorted with the cell's own period, and only 54 to 65% of the Hf and Zr that could have eight bonds keep them. That can halve its permittivity. In r²SCAN+rVV10 the tetragonal cell would deform if it were wholly free, so its permittivity is only that of a held cell. The other methods weren't tested for that.", "PBEsol": 44.2, "LDA": 44.0}, {"member": "ZrO2", "note": "In HSE06 the tetragonal cell has distorted with the cell's own period, and only 42% of the Hf and Zr that could have eight bonds keep them. That can halve its permittivity. The other methods are in a less distorted form.", "r²SCAN+rVV10": 54.6, "r²SCAN": 63.9, "PBEsol": 55.6, "LDA": 48.2, "HSE06": 46.4}]}, {"quantity": "the monoclinic phase's mean static permittivity", "methods_and_checks": ["DFT, for one domain at 0 K, from structures that the learned potential PET-MAD proposed. Each functional has its own relaxations. Against measurements, the static permittivity of stress-free cells in r²SCAN+rVV10 had errors of −31 to +145% (8 values) in HfO2 and its alloys and −11 to +27% (6 values) in ZrO2 and its alloys."], "members": [{"member": "Hf0.5Zr0.5O2", "r²SCAN+rVV10": 19.8, "r²SCAN": 20.2, "PBEsol": 20.8, "LDA": 19.6, "HSE06": 19.6}, {"member": "HfO2", "r²SCAN+rVV10": 18.7, "r²SCAN": 19.1, "PBEsol": 19.7, "LDA": 18.8, "HSE06": 18.6}, {"member": "ZrO2", "r²SCAN+rVV10": 21.0, "r²SCAN": 21.4, "PBEsol": 21.9, "LDA": 20.6, "HSE06": 20.7}], "agreement": {"margin": 0.2, "all methods": {"on_each_member's_sign": {"agree": 3, "disagree": 0}, "on_each_pair's_order": {"agree": 3, "disagree": 0}}, "r²SCAN against r²SCAN+rVV10": {"on_each_member's_sign": {"agree": 3, "disagree": 0}, "on_each_pair's_order": {"agree": 3, "disagree": 0}, "mean_difference": 0.4, "mean_absolute_difference_as_percent_of_the_mean_size": 2.0, "mean_absolute_difference_in_changes_between_members_as_percent_of_their_mean_size": 0.0}, "PBEsol against r²SCAN+rVV10": {"on_each_member's_sign": {"agree": 3, "disagree": 0}, "on_each_pair's_order": {"agree": 3, "disagree": 0}, "mean_difference": 0.967, "mean_absolute_difference_as_percent_of_the_mean_size": 4.9, "mean_absolute_difference_in_changes_between_members_as_percent_of_their_mean_size": 4.3}, "LDA against r²SCAN+rVV10": {"on_each_member's_sign": {"agree": 3, "disagree": 0}, "on_each_pair's_order": {"agree": 3, "disagree": 0}, "mean_difference": -0.167, "mean_absolute_difference_as_percent_of_the_mean_size": 1.2, "mean_absolute_difference_in_changes_between_members_as_percent_of_their_mean_size": 21.7}, "HSE06 against r²SCAN+rVV10": {"on_each_member's_sign": {"agree": 3, "disagree": 0}, "on_each_pair's_order": {"agree": 3, "disagree": 0}, "mean_difference": -0.2, "mean_absolute_difference_as_percent_of_the_mean_size": 1.0, "mean_absolute_difference_in_changes_between_members_as_percent_of_their_mean_size": 8.7}}}]}